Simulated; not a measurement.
{"formula": "TiPdZn", "space_group": "P-3m1", "property": "plasma frequency and Fermi velocity", "method": {"name": "r²SCAN", "program": "The DFT code and BoltzTraP2 26.3.1", "known_error": "In our tests on 28 metals, its plasma frequencies missed the measured ones by 13% in the median and were mostly too high, most of all in the magnets Fe and FeSn, at 1.7 and 2.6 times the measured."}, "notes": ["BoltzTraP2 interpolated the bands from 606 irreducible k-points. The sums over the Fermi surface are at 300 K, without spin–orbit coupling. The plasma frequency is Drude's, unscreened. All electrons are taken to have one mean free path λ, which isn't calculated. Correlations that make electrons heavier are left out."], "caution": "The crystal's structure or ground state is in some doubt; see the notes after the results.", "structure": {"cell": {"a": 4.415, "c": 5.353}, "sites": [["Ti", "2d", "1/3", "2/3", 0.2108], ["Pd", "2d", "1/3", "2/3", 0.727], ["Zn", "1a", 0, 0, 0], ["Zn", "1b", 0, 0, 0.5]], "relaxed_in": "r²SCAN", "starting_structure": "a calculated one from the Open Quantum Materials Database"}, "values": {"plasma_frequency_eV": 2.8, "rms_fermi_velocity_1e5_m_per_s": 3.64, "resistivity_times_mean_free_path_1e-16_ohm_m2": 23.9, "lowest_plasma_frequency_eV": 2.69, "highest_plasma_frequency_eV": 2.85, "resistivity_times_mean_free_path_along_best_axis_1e-16_ohm_m2": 23.1, "resistivity_times_mean_free_path_along_worst_axis_1e-16_ohm_m2": 25.8}, "ground_state": {"method": "r²SCAN", "program": "dft", "energy_above_hull_meV_per_atom": 30, "magnetic_order": "none"}, "notes_on_the_results": {"notes": ["The plasma frequency is 2.85 eV in the ab plane and 2.69 along c, with a root mean square of 2.80. On their own k-mesh, these sums have 0.34 states per eV and atom at the Fermi level.", "The resistivity times λ is 23.1 × 10⁻¹⁶ Ω m² in the ab plane and 25.8 along c, with a harmonic mean of 23.9.", "The remaining notes are on the crystal's structure and ground state.", "The crystal lies 30 meV per atom above another structure of this formula, one built by analogy with a form of TiPtAl, in space group P6_3/mmc."]}, "run_times": {"this_property": ["r²SCAN single point with band energies, 4 runs (6 atoms, 486 k-points): from 11 s (bands at 101 k-points) to 38 s (bands at 320 k-points) on 4 vCPUs (Intel Xeon), summing to 87 s.", "r²SCAN single point with band energies (6 atoms, 486 k-points, bands at 606 k-points): 8 s on 16 vCPUs (AMD EPYC).", "BoltzTraP2, band interpolation and Boltzmann transport, 3 runs (6 atoms, 5 bands): from 4 s (101 irreducible k-points) to 7 s (606 irreducible k-points) on 4 vCPUs (Intel Xeon), summing to 16 s.", "Together these used 9.0 vCPU-minutes."]}}